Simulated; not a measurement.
{"formula": "CuIn0.1Sc0.9O2", "space_group": "R-3m", "property": "random alloy", "of": {"alloy": "CuIn1-xScxO2", "x": 0.9}, "method": {"name": "r²SCAN on a special quasirandom cell of 120 atoms, at 0 K and without the entropy of mixing; the gap is HSE06's without spin–orbit coupling, self-consistent on one k-point, plus what a dense mesh adds in the end members, and with degenerate band edges averaged", "program": "The DFT code, and icet 4.0 for the arrangement", "known_error": "In our tests on 80 compounds of Cu or Ag, HSE06 missed the measured gap by 0.35 eV on average, and was usually too narrow."}, "notes": ["In our tests two codes' mixing energies differed by up to 1.3 meV per atom, which here would be 0.06 eV in the interaction parameter.", "The cell holds only 3 In atoms, so it is a rough stand-in for a random alloy, above all for the bowing.", "The distances are means over each shared site's 6 nearest atoms.", "r²SCAN binds monovalent Cu in oxides too weakly against divalent Cu and the metal, by about 0.1 eV for each Cu atom in our test against measurement. So it makes Cu₂O unstable against CuO and Cu, though the real one is stable.", "Coordinates of k are in the reciprocal axes of the conventional cell."], "structure": {"cell": {"a": 3.226, "c": 17.065}, "sites": [["Cu", "3a", 0, 0, 0], [{"In": 0.1, "Sc": 0.9}, "3b", 0, 0, 0.5], ["O", "6c", 0, 0, 0.1068]], "relaxed_in": "r²SCAN", "starting_structure": "one between the relaxed CuInO2 and CuScO2, both begun in the structure of CuInO2, which is a measured one from the Crystallography Open Database"}, "values": {"band_gap_eV": 3.62, "band_gap_with_spin_orbit_eV": 3.61, "gap_type": "indirect", "valence_top_at": "near k = (0.32, 0.33, 0.34)", "conduction_bottom_at": "Γ", "least_direct_gap_eV": 3.72, "gaps_to_the_conduction_edge_at_other_points_eV": {"zone-boundary point k = (0.5, 0, 0.5)": 3.65}, "bowing_at_this_x_eV": 2.55, "end_members_gaps_in_this_structure_eV": {"CuInO2": 1.69, "CuScO2": 3.6}, "mixing_energy_meV_per_atom": 5.4, "interaction_parameter_eV_per_shared_site": 0.241, "formation_energy_eV_per_atom": -2.46, "density_g_per_cm3": 4.78, "volume_Å3_per_atom": 12.81, "volume_above_vegards_law_percent": 0.1, "mean_nearest_neighbour_distances_Å": {"In–O": 2.17, "Sc–O": 2.12}}, "ground_state": {"method": "r²SCAN", "program": "dft", "energy_above_hull_meV_per_atom": 18}, "notes_on_the_results": {"notes": ["The bowing is of the gap from near k = (0.32, 0.33, 0.34) to Γ, which is 1.71 eV in CuInO2 and 4.08 in CuScO2.", "Among measured and predicted phases the hull is of Sc2O3 (Ia-3), CuO (C2/c), Cu and In2O3 (Ia-3), and lies 13 meV per atom below the end members in this structure, from which the mixing energy is taken.", "The structure is the supercell's average, in CuInO2's symmetry, and the atoms lie up to 0.06 Å from its sites. A learned potential took the relaxation's first steps, and DFT finished it.", "The formation energy is relative to fcc Cu, hcp Sc (ferromagnetic in r²SCAN, unlike the real metal; the moments lower that metal by about 40 meV per Sc atom), tetragonal In and O₂ molecules."]}, "run_times": {"this_property": ["r²SCAN single point, 4 runs: from 3 s (4 atoms, 256 k-points, light settings) to 5 s (8 atoms, 128 k-points, spin-polarised, light settings) on 4 vCPUs, summing to 16 s.", "r²SCAN relaxation (4 atoms, 432 k-points, 5 steps): 4 s on 4 vCPUs (AMD EPYC 9R45).", "r²SCAN single point with band energies, 2 runs (4 atoms, 500 k-points): 6 s (bands at 27 k-points) and 9 s (bands at 214 k-points) on 4 vCPUs (Intel Xeon).", "The learned potential PET-MAD, first guess at the structure, which DFT may not use (4 atoms): 12 s on 4 vCPUs (AMD EPYC).", "r²SCAN single point, 5 runs (4 atoms): from 7 s (196 k-points, spin-polarised) to 17 s (240 k-points) on 4 vCPUs, summing to 55 s.", "r²SCAN relaxation, 3 runs (4 atoms): from 6 s (108 k-points, 2 steps) to 16 s (196 k-points, 4 steps) on 4 vCPUs (Intel Xeon), summing to 29 s.", "r²SCAN relaxation (120 atoms, 2×2×2 k-mesh, 4 steps): 2.2 min on 16 vCPUs (Intel Xeon).", "r²SCAN single point with band energies, 5 runs (4 atoms): from 6 s (196 k-points, bands at 150 k-points) to 11 s (196 k-points, bands at 31 k-points) on 4 vCPUs (Intel Xeon), summing to 36 s.", "r²SCAN single point with band energies (120 atoms, 1 k-point, bands at 19 k-points): 2.9 min on 16 vCPUs (Intel Xeon).", "The learned potential PET-MAD, relaxations of the shaken end members, with the choice of their supercell (120 atoms): 72 s on 4 vCPUs (AMD EPYC).", "HSE06 single point with band energies, 4 runs (4 atoms, bands at 6 k-points): from 5 s (196 k-points) to 15 s (30 k-points) on 16 vCPUs, summing to 37 s.", "icet and the learned potential PET-MAD, search for a special quasirandom structure, and its relaxation to start DFT from (120 atoms): 49 s on 4 vCPUs (AMD EPYC).", "r²SCAN+SOC single point with band energies, 2 runs (4 atoms, 30 k-points, bands at 6 k-points): 17 to 19 s each on 4 vCPUs (Intel Xeon).", "HSE06 single point with unfolded bands (120 atoms, 1 k-point, bands at 5 k-points): 2.1 h on 16 vCPUs (Intel Xeon).", "Together these used 35 vCPU-hours.", "Its runs, timed or not, include those on its pure end members."]}}